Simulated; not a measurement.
{"formula": "La8Ir3PTe3", "space_group": "R-3m", "property": "Mössbauer parameters", "of": {"nucleus": "193Ir"}, "method": {"name": "r²SCAN+rVV10", "program": "our DFT code", "known_error": "In our tests its isomer shifts missed 7 measured ones by 0.12 mm/s on average, of a range of 2.5, but none was in an alloy."}, "notes": ["The parameters are for atoms at rest. They are calculated with harder PAW data than usual. Velocities are for the γ ray of 73 keV. The splitting has the sign of eQVzz, for the ground level's tabulated quadrupole moment Q of +751 mb (Stone, IAEA, INDC(NDS)-0833, 2021).", "The isomer shift is against Ir metal, from the density at the nucleus by a straight line that is fitted to the measured shifts of 7 sites. So few sites make the known error itself unsure, and five of them are complex ions, which we calculated in salts of our own choice. We have compared this nucleus's splitting with measurement in only one oxide, where they agreed.", "Spin–orbit coupling is left out, which can move the gradients at and beside Ir and Te. In our tests it moved some heavy elements' by next to nothing, and Bi's in Bi₂Se₃ by over half.", "In our repeats, our DFT code's and VASP's largest splittings of this nucleus differed by over a quarter in 8 of 34 crystals."], "caution": "The crystal's structure or ground state is in some doubt; see the notes after the results.", "values": {"sites": {"Ir": {"isomer_shift_mm_per_s": 3.73}}}, "structure": {"cell": {"a": 8.573, "c": 22.432}, "sites": [["La", "6c", 0, 0, 0.2372], ["La", "18h", 0.1629, 0.8371, 0.0969], ["Ir", "9d", 0.5, 0, 0.5], ["P", "3b", 0, 0, 0.5], ["Te", "9e", 0.5, 0, 0]], "relaxed_in": "r²SCAN+rVV10", "starting_structure": "a calculated one from the Alexandria database"}, "ground_state": {"method": "r²SCAN+rVV10", "program": "our DFT code", "energy_above_hull_meV_per_atom": 94, "magnetic_order": "none"}, "notes_on_the_results": {"notes": ["At Ir, a coarser mesh of k-points changes the quadrupole splitting by 0.17 mm/s.", "By Löwdin's projections, Ir's d orbitals hold 8.17 electrons, and dxy + dx²−y² − (dxz + dyz)/2 − dz² is −0.08, with z along the axis of Vzz. These counts move charge from anions to cations, so they compare only between sites with like neighbours, and to about 0.03 electron. A positive imbalance makes Vzz more positive, but uneven p orbitals, which aren't counted, often outweigh it.", "The remaining notes are on the crystal's structure and ground state.", "No moments are counted, by the atomic spheres and the net moment, but the run that gives the ground state's energy is spin-polarised, which the real crystal may not be. Its spin density's absolute value adds up to 0.10 μB per atom. Other results here may be for a state without spin."]}, "run_times": {"this_property": ["Our DFT code, r²SCAN+rVV10 single point with electric field gradients, 2 runs (15 atoms, 800 eV cutoff): 76 s (432 k-points) and 88 s (6×6×6 k-mesh) on 16 vCPUs (Intel Xeon).", "Our DFT code, r²SCAN+rVV10 single point, 2 runs (15 atoms, 6×6×6 k-mesh, spin-polarised): 2.1 to 4.8 min each on 16 vCPUs (Intel Xeon).", "Together these used 2.6 vCPU-hours."]}}